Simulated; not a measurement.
{"formula": "MoSeS", "space_group": "P-3m1", "property": "point defect", "of": {"defect": "Se vacancy"}, "method": {"name": "r²SCAN+rVV10 supercell at one k-point, searched from several starting structures in PBEsol, corrected for its size, and set against HSE06's band edges", "program": "VASP 6.6.1, with our DFT code for the band edges and the permittivity, our DFT code for the search for higher spins, and pydefect 0.10.1 for the correction", "known_error": "Seven anion vacancies' levels were 0.6 eV from measured ones on average; formation energies were 0.5 eV off for Schottky and Frenkel pairs, nearly all in halides, and a like calculation of neutral oxygen vacancies was 0.8 eV off."}, "notes": ["Charges from +2 to −2 were calculated, in a supercell of 54 atoms whose images lie 9.7 Å apart. There, at one mean-value k-point, away from Γ, VASP relaxed nine defect structures with PBEsol, and then, with r²SCAN+rVV10, the best at each charge that the defect held. A relaxation stops, often at its first step in the second functional, once it is predicted to gain under 4 meV more in the first or 8 meV in the second, and that gain is counted. One that runs out of steps may have up to 50 meV left. The size correction (after Kumagai and Oba) uses a static permittivity of 6.3 to 15.8 by axis."], "caution": "Some of these results are doubtful; see the notes after them.", "values": {"host_band_gap_eV": 1.26, "stable_charges": [0, -1], "transition_levels": [{"charges": "0/-1", "above_valence_band_eV": 0.81, "below_conduction_band_eV": 0.45}], "formation_energy_with_fermi_level_at_valence_band_top_eV": {"0": 1.67, "-1": 2.49, "-2": 3.9}, "formation_energy_with_fermi_level_in_mid_gap_eV": 1.67, "growth_for_these_energies": {"favours_the_defect": "most", "chemical_potentials_from_elements_at_0_K_eV": {"Se": -1.13}, "in_equilibrium_with": ["the phases into which the crystal would decompose, in its place", "elemental Mo", "solid MoS₂ from the Materials Project", "solid Mo₃Se₄S₂ from our own calculations"]}, "opposite_growth": {"chemical_potentials_from_elements_at_0_K_eV": {"Se": 0.0}, "in_equilibrium_with": ["the phases into which the crystal would decompose, in its place", "elemental Se"], "adds_to_formation_energy_eV": 1.13}, "unpaired_electrons": {"0": 0, "-1": 1}, "capture_of_a_carrier": {"charge_before": -1, "captures": "hole", "zero_phonon_line_eV": 0.81, "relaxation_energy_eV": 0.08, "mean_phonon_energy_meV": null, "huang_rhys_factor": null, "classical_barrier_to_nonradiative_capture_eV": null, "emission_peak_if_radiative_eV": 0.73, "emission_width_at_300_K_eV": 0.15}}, "structure": {"cell": {"a": 3.238, "c": 12.775}, "sites": [["Mo", "2d", "1/3", "2/3", 0.2401], ["Se", "2d", "1/3", "2/3", 0.6276], ["S", "2d", "1/3", "2/3", 0.8791]], "relaxed_in": "r²SCAN+rVV10", "starting_structure": "a calculated one from the Open Quantum Materials Database"}, "ground_state": {"method": "r²SCAN+rVV10", "program": "our DFT code", "energy_above_hull_meV_per_atom": 10, "magnetic_order": "none"}, "notes_on_the_results": {"notes": ["Aligned by the mean electrostatic potential, HSE06's valence-band top lies 0.25 eV below r²SCAN+rVV10's, and its conduction-band bottom 0.18 eV above r²SCAN+rVV10's, whose gap is 0.83 eV with the supercell's settings. Unless it is said below, a deep level stays put while those edges move, so its depth changes by that edge's shift.", "At a charge of 0, its 3 nearest Mo (at first 2.52 Å away) move about 0.05 Å inwards. At a charge of −1, with one unpaired electron and 76% of the atoms' spin on two Mo, its 3 nearest Mo (at first 2.52 Å away) move by under 0.05 Å on average.", "These energies put the crystal 10 meV per atom above its competing phases of other formulas, which is within the functional's error, so it is taken as level with them, which narrows the chemical potentials' range or fixes them.", "Where a closed shell's last filled and first empty orbitals lay close in energy and were at least partly localised, our DFT code relaxed it in r²SCAN+rVV10 both without spin and as a triplet. For the charge of −2, where they lay 0.19 eV apart, the triplet was then relaxed in VASP too, and there it lies 0.05 eV lower than the closed shell, and so takes its place. So the spin at −2 is unsure in r²SCAN+rVV10. No state with opposed spins and no net moment was sought.", "At a charge of −1 the defect can capture a hole from the valence-band top, which frees 0.81 eV. The atoms then move, by 1.2 amu^½ Å in mass-weighted distance, and give 0.08 eV to phonons, so the emission peaks at 0.73 eV. They relax too little within the cell for the phonons' energy to be told from noise, but by a classical estimate the band is 0.15 eV wide at half its height at 300 K. As it came, that energy is 26 meV, for a Huang–Rhys factor of 2.9, which is only for information. The two states' parabolas cross 1.7 eV up, which is the classical barrier to capture without light. Any error in HSE06's gap passes into these energies. With so little relaxation the barrier can't be told from noise either. In our tests in GaN, this method's emission peaks were 0.15 to 0.9 eV too low.", "The remaining notes are on the crystal's structure and ground state.", "At its size, the gap in r²SCAN+rVV10 is typically 20 to 40% too narrow, by our tests, and can be under half the real one."]}, "run_times": {"this_property": ["Our DFT code, r²SCAN single point, 2 runs (6 atoms): 5 s (98 k-points) and 9 s (432 k-points) on 4 vCPUs.", "Our DFT code, r²SCAN single point with band energies, 3 runs (6 atoms, 225 k-points): from 5 s (bands at 21 k-points) to 13 s (bands at 179 k-points) on 4 vCPUs (AMD EPYC), summing to 26 s.", "Our DFT code, HSE06 single point with band energies (6 atoms, 225 k-points, bands at 1 k-point): 59 s on 16 vCPUs (AMD EPYC).", "Our DFT code, HSE06 single point (6 atoms, 225 k-points): 38 s on 16 vCPUs (AMD EPYC).", "Our DFT code, r²SCAN single point with band energies (6 atoms, 225 k-points, bands at 4 k-points): 6 s on 4 vCPUs (AMD EPYC).", "Our DFT code, r²SCAN DFPT Γ-point phonons, permittivity and Born charges with their ground state (6 atoms, 225 k-points, further k-points of its own for the field's response): 25 s on 16 vCPUs (AMD EPYC).", "pydefect, finite-size charge corrections, 12 runs: 2 to 3 s each on 4 vCPUs, summing to 31 s.", "Our DFT code, r²SCAN+rVV10 relaxation of a supercell's atoms, to compare its spins, 2 runs (53 atoms, 1 k-point): 2.0 min (2 steps) and 4.2 min (spin-polarised, 3 steps) on 4 vCPUs (Intel Xeon).", "Its runs, timed or not, include those on the perfect crystal, and any on an element, but not those behind its hull of competing phases."]}}